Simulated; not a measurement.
{"formula": "S", "space_group": "P2/c", "property": "relaxed structure and formation energy", "method": {"name": "r²SCAN+rVV10", "program": "dft", "known_error": "On crystals of molecules or chains in our tests, it missed measured formation enthalpies by 0.07 eV per atom and volumes by 3% on average. Its competing phases and elements may have used any of our builds. Put on one zero, their energies agreed within 0.13 meV per atom in nine of ten, but about one magnetic run in fifty ended in another state."}, "notes": ["A learned potential took the relaxation's first steps, and DFT finished it. No distortion of lower symmetry was looked for, except any that an order of spins or orbitals brings, so the crystal may be unstable against one.", "The hull is built from a list of measured and predicted phases of these elements, in the same method. Most of those were relaxed by a learned potential and then loosely by DFT, which in a few left the potential's cell as it was.", "A label such as S1 counts that element's sites, in the structure's order.", "In a crystal of molecules, the gap in r²SCAN+rVV10 was typically 35 to 45% narrower than by G₀W₀ in our tests."], "values": {"formation_energy_eV_per_atom": 0.004, "energy_above_hull_meV_per_atom": 4, "cohesive_energy_eV_per_atom": 3.07, "band_gap_eV": 2.32, "gap_is_direct": false, "least_direct_gap_eV": 2.34, "density_g_per_cm3": 2.09, "volume_Å3_per_atom": 25.48, "magnetic_order": "none", "dimensions_of_bonding": 0, "is_polar": false, "nearest_neighbours_Å": {"S–S": 2.05}, "neighbours": {"S1, S2, S3, S4, S5, S6, S7 and S8": "2 S at 2.05 to 2.06 Å (108 to 110° apart)"}}, "measured": ["Measured at an unlisted temperature: a = 8.163 Å, b = 13.040 Å, c = 9.162 Å and β = 122.45° (Kräuter and Neumüller, Zeitschrift für anorganische und allgemeine Chemie, 1995; COD 9009801). The relaxed volume is 0.9% smaller. In the measured cell, the relaxed fractional coordinates put every atom within 0.07 Å of its measured place.", "Measured on S (orthorhombic, Fddd): band gap 2.6 eV.", "Measured on S (Fddd): band gap 2.65 eV (direct).", "Measured on S (Fddd): band gap 2.5 eV.", "Measured on S (Fddd): cohesive energy 66.1 kcal/mol (0 K).", "Measured on S (Fddd): cohesive energy 276.98 kJ/mol, or 2.8707 eV per atom (atomisation enthalpy from standard state).", "Measured: density 2.04 g/cm³ (gamma monoclinic).", "Measured: density 2.05 g/cm³ (gamma, monoclinic, given as specific gravity).", "Measured on S (monoclinic β, P21/c): formation enthalpy 0.3 kJ/mol (relative to rhombic sulfur).", "Measured on S (monoclinic, P21/c): formation enthalpy 0.3 kJ/mol, or 0.00311 eV/atom (298 K, relative to rhombic S).", "Measured on S (monoclinic, P21/c): formation enthalpy 0.297 kJ/mol (298 K, relative to orthorhombic sulfur).", "Measured: volume 25.72 Å³/atom (diffraction).", "Measured: volume 25.48 Å³/atom (120 K, diffraction)."], "structure": {"cell": {"a": 8.134, "b": 13.101, "c": 9.065, "beta": 122.42}, "sites": [["S", "4g", 0.0807, 0.2061, 0.3844], ["S", "4g", 0.1501, 0.1266, 0.8228], ["S", "4g", 0.1844, 0.4205, 0.6631], ["S", "4g", 0.247, 0.0293, 0.0315], ["S", "4g", 0.2545, 0.443, 0.2941], ["S", "4g", 0.3129, 0.1086, 0.4677], ["S", "4g", 0.3497, 0.3445, 0.1784], ["S", "4g", 0.4146, 0.3215, 0.8016]], "relaxed_in": "r²SCAN+rVV10", "before_relaxation": {"source": "a measured one from the Crystallography Open Database", "space_group": "P2/c", "cell": {"a": 8.163, "b": 13.04, "c": 9.162, "beta": 122.45}, "sites": [["S", "4g", 0.0802, 0.2037, 0.3823], ["S", "4g", 0.1498, 0.1268, 0.8198], ["S", "4g", 0.1872, 0.4207, 0.6601], ["S", "4g", 0.2449, 0.0298, 0.0259], ["S", "4g", 0.2549, 0.4427, 0.2896], ["S", "4g", 0.3094, 0.1073, 0.46], ["S", "4g", 0.3507, 0.3449, 0.176], ["S", "4g", 0.4156, 0.3226, 0.8015]]}}, "notes_on_the_results": {"notes": ["The strongest bonds, judged by their lengths, form separate S₈ groups, and the shortest contact between those is S–S at 3.41 Å.", "The formation energy is relative to orthorhombic S₈.", "Another structure of this formula, a measured one (COD 9011362) in space group Fddd, lies 4 meV per atom below the crystal, which counts as a tie, and has nearly the same volume.", "The relaxed crystal is itself among the listed phases, one from the Materials Project, and the Materials Project or the COD lists a sample in its space group.", "No moments survive from a start with parallel spins.", "The band gap is indirect, from the zone-boundary point k = (0.5, 0.5, 0) to a point near k = (0.02, 0, 0.31). The least direct gap lies at the zone-boundary point k = (0.5, 0.5, 0). Here k is in the reciprocal axes of the conventional cell."]}, "run_times": {"relaxation_and_ground_state": ["The learned potential PET-MAD, first guess at the structure, which DFT may not use (32 atoms): 11 s on 4 vCPUs (Intel Xeon).", "r²SCAN+rVV10 single point (32 atoms, 12 k-points, spin-polarised): 35 s on 4 vCPUs (Intel Xeon 6975P-C).", "r²SCAN+rVV10 relaxation, 2 runs (32 atoms): 10 s (48 k-points, 2 steps) and 12 s (12 k-points, 8 steps) on 16 vCPUs (AMD EPYC).", "r²SCAN+rVV10 single point with band energies (32 atoms, 12 k-points, bands at 49 k-points): 1.8 min on 4 vCPUs (Intel Xeon Platinum 8488C).", "r²SCAN+rVV10 single point with band energies (32 atoms, 12 k-points, bands at 51 k-points): 20 s on 16 vCPUs (AMD EPYC).", "r²SCAN+rVV10 single point with band energies (32 atoms, 12 k-points, bands at 20 k-points): 3 s on one H100 GPU.", "Together these used 22 vCPU-minutes and 3 s of an H100."]}}